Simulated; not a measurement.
{"formula": "CdF2", "space_group": "Fm-3m", "property": "the elastic constants, and the bulk, shear and Young's moduli", "method": {"name": "small strains, starting from the crystal as relaxed in SCAN", "program": "VASP 6.6.1", "run_in": "SCAN", "as_run": ["VASP strained the relaxed crystal, in SCAN."], "in_general": "The cell is strained slightly along each independent direction, its atoms are relaxed, and the elastic constants are read from the stresses, in the ground state's own method and magnetic order. The moduli are Hill's means for a dense polycrystal at 0 K. They say how a perfect crystal gives at first, and nothing of when it yields or breaks. Our DFT code, VASP or ABINIT gives the forces and stresses, and our own scripts fit the constants to them. Outside our DFT code they also relax the atoms, and they correct VASP's stress for its cutoff."}, "notes": ["VASP strained the relaxed crystal, in SCAN."], "values": {"bulk_modulus_in_GPa": 114, "shear_modulus_in_GPa": 36, "Young's_modulus_in_GPa": 97}, "structure": {"cell": {"a": 5.382}, "sites": [["Cd", "4a", 0, 0, 0], ["F", "8c", 0.25, 0.25, 0.25]], "relaxed_in": "SCAN", "starting_structure": "a measured one from the Crystallography Open Database"}, "notes_on_the_results": {"notes": ["Elastic constants in GPa (atoms relaxed under strains of about 1%): C₁₁ = 192, C₁₂ = 74.5, C₄₄ = 25.5.", "A polycrystal, by Hill's mean: bulk modulus 114 GPa, shear modulus 35.9 GPa, Young's modulus 97.4 GPa, Poisson's ratio 0.36."]}, "run_times": {"this_calculation": ["The learned potential PET-OMat, finite-difference Hessian to precondition DFT's relaxation, 2 runs (3 atoms): 8 to 10 s each on 4 vCPUs (Intel Xeon).", "VASP, SCAN relaxation in a fixed cell for the elastic constants, 2 runs (3 atoms, 8×8×8 k-mesh, 2 steps): 98 s to 1.8 min each on 4 vCPUs (AMD EPYC).", "Together these used 15 vCPU-minutes."]}}